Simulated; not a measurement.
{"formula": "Sr2NiScPO3", "space_group": "P4/nmm", "property": "optical response and colour of a metal", "method": {"name": "r²SCAN", "program": "dft", "known_error": "In our tests on 21 metals, its reflectance near 633 nm missed the measured one by 4 percentage points in the median, but by 19 to 28 in copper, TiN and AuAl₂, and in an earlier test by 38 in VN."}, "notes": ["The spectrum is that of independent particles, without local fields or spin–orbit coupling. The free electrons' damping isn't calculated, but taken as 0.1 eV. The transitions between bands are smeared by 0.1 eV, and their lifetimes, which would smooth peaks and dips, are left out.", "A reflectance is a flat surface's at normal incidence, and the colour is that of its mirror reflection in daylight. They and ε are means over polarisations. The film is free-standing and has that mean ε, and the sunlight is AM1.5G. The sphere is far smaller than the wavelength, and a value for a range is a mean over photon energy. The dip is the lowest clear local minimum from 390 to 750 nm, and its place is only rough.", "The lowest plasmon is taken as the first energy at which ε₁ rises through zero with an ε₂ under 2, or under 5 if that zero is sharp. The strongest peak of energy loss can lie far higher."], "values": {"unscreened_plasma_energy_of_free_electrons_eV": 2.93, "least_unscreened_plasma_energy_over_polarisations_eV": 0.01, "polarisation_of_plasmon_and_onset": "across c", "lowest_plasmon_eV": 1.28, "interband_onset_eV": 1.41, "width_of_clear_window_above_plasmon_eV": 0.13, "reflectance_percent": {"450 nm": 14, "550 nm": 19, "633 nm": 19, "650 nm": 21}, "permittivity_at_633_nm": {"ε1": 3.6, "ε2": 2.6}, "dip_in_reflectance": {"wavelength_nm": 480, "reflectance_percent": 13}, "interband_ε2": {"0.5 eV": 0.14, "0.75 eV": 0.14, "1 eV": 0.2, "1.25 eV": 0.2, "1.5 eV": 1.6, "2 eV": 2.4, "3 eV": 2.1, "5 eV": 2.4}, "colour_CIELAB": {"L*": 50, "a*": -5, "b*": 8, "C*": 9}, "sunlight_absorbed_by_an_opaque_piece_percent": 70, "daylight_through_a_10_nm_film_percent": 71, "width_of_hyperbolic_range_eV": 0.93, "absorption_of_a_small_sphere_in_water_um2_per_um3": {"400 to 700 nm": 12, "700 to 1350 nm": 15}, "mean_interband_ε2_from_800_to_2500_nm": 0.36}, "structure": {"origin_choice": 2, "cell": {"a": 4.032, "c": 15.245}, "sites": [["Sr", "2c", 0.25, 0.25, 0.1766], ["Sr", "2c", 0.25, 0.25, 0.4111], ["Ni", "2a", 0.75, 0.25, 0], ["Sc", "2c", 0.25, 0.25, 0.699], ["P", "2c", 0.25, 0.25, 0.9333], ["O", "2c", 0.25, 0.25, 0.5691], ["O", "4f", 0.75, 0.25, 0.2789]], "relaxed_in": "r²SCAN", "starting_structure": "a calculated one from the Open Quantum Materials Database"}, "ground_state": {"method": "r²SCAN", "program": "dft", "energy_above_hull_meV_per_atom": 0, "magnetic_order": "none"}, "notes_on_the_results": {"notes": ["The free electrons' plasma energy is 2.93 eV (3.6 across c and 0.0 along c). The plasmon is given for light polarised across c, where the crystal conducts best. With the transitions between bands, the lowest plasmon lies at 1.28 eV, where that polarisation's ε₁ rises through zero and ε₂, with the free electrons' part, is 0.83. By axis, the lowest plasmons are: 1.28 eV across c and none under 8 eV along c.", "Up to 8 eV, the mean ε₂ of the transitions between bands has local peaks of 3.9 at 1.8 eV, 4.3 at 2.4 eV, 3.5 at 3.4 eV and 5.4 at 6.7 eV. For light polarised across c, the ε₂ of the transitions between bands first reaches 1 at 1.41 eV. It stays under 1 from the plasmon up to 1.41 eV, which is a clear window of 0.13 eV.", "At 633 nm, depending on the polarisation, it reflects 16% across c and 23% along c, a contrast of 7 points.", "Between 0.5 and 5 eV, a small sphere of it in water absorbs with its most prominent peak at 1.11 eV, where its cross-section for each volume is 67 μm² per μm³ and ε is −3.4 + 1.2i for the polarisation that absorbs most. The sphere's plasmon needs ε₁ near −3.5 and a small ε₂.", "From 0.3 eV, the lowest energy that is looked at, to 1.23 eV the crystal is hyperbolic: ε₁ is negative for one polarisation and positive for another, and in both larger in size than ε₂. The loss matters least at 0.74 eV, where ε is −17 + 3.3i across c and 6.2 + 0.15i along c. Its upper end is set by the negative ε₁, and just beyond it ε is −0.84 + 0.88i across c."]}, "run_times": {"this_property": ["r²SCAN single point with independent-particle optics (16 atoms, 256 k-points, 115 empty bands): 34 min on 4 vCPUs (AMD EPYC)."]}}